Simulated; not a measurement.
{"formula": "Sm2Fe3Si5", "space_group": "P4/mnc", "property": "altermagnetism and spin splitting", "method": {"name": "r²SCAN", "program": "our DFT code", "known_error": "Its classing of a given order agreed with a second analysis for all 137 antiferromagnets in our tests, so it is as sure as the calculated order and structure."}, "notes": ["The class leaves out the moments of the 4f electrons that are held in the core, and so holds only while those have no order of their own.", "The remaining notes are on the crystal's structure and ground state.", "Sm is calculated as trivalent, with its 4f electrons held in the core, so their moment and levels are left out. Its PAW file is pslibrary's, regenerated with an added f projector that was set by agreement with VASP.", "r²SCAN puts the magnetic metals Cr, Fe and Co too low in energy beside many of their compounds, so one that has been made can seem unstable, most of all where that element is among its competing phases.", "r²SCAN can give a metal moments that are too large, or that the real one lacks, and can choose the wrong order."], "caution": "Some of these results are doubtful; see the notes after them.", "structure": {"cell": {"a": 10.403, "c": 5.614}, "sites": [["Sm", "8h", 0.0683, 0.2364, 0], ["Fe", "4d", 0, 0.5, 0.25], ["Fe", "8h", 0.3527, 0.624, 0], ["Si", "4e", 0, 0, 0.2845], ["Si", "8g", 0.1776, 0.6776, 0.25], ["Si", "8h", 0.1784, 0.4823, 0]], "relaxed_in": "r²SCAN", "starting_structure": "a calculated one from the Materials Project"}, "values": {"is_altermagnet_without_4f_moments": false, "largest_spin_moment_within_a_sphere_without_4f_moments_μB": 1.06, "best_other_order_less_best_altermagnet_meV_per_magnetic_atom": -1.6}, "ground_state": {"method": "r²SCAN", "program": "our DFT code", "energy_above_hull_meV_per_atom": 22, "magnetic_order_without_4f_moments": "antiferromagnetic", "kind_of_order_is_decided_in_this_method": false}, "notes_on_the_results": {"notes": ["In the calculated order, spins are opposed in all of the Fe1–Fe1 pairs at 2.81 Å and in half of the Fe2–Fe2 pairs at 2.83 Å. An element's sites are numbered as they come in the structure. The real crystal's pattern can be another.", "It isn't an altermagnet, since an inversion takes one spin's atoms to the other's, which makes the two spins' bands the same at every k-point. Of the orders that were searched, the best altermagnet lies within 4 meV per Fe of it, which is too close to rank. That compares the best order of each sort on the structure and k-points of the search's rougher runs, and so leaves out what each gains by relaxing.", "The remaining notes are on the crystal's structure and ground state.", "The magnetic order is undecided, since the lowest states are too close to rank with confidence.", "In its magnetic order, a distortion shifts atoms by up to 0.02 Å, which is averaged out in the structure that is given."]}}